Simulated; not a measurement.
{"formula": "NaLi3(NH2)4", "space_group": "I-4", "property": "dielectric response", "method": {"name": "r²SCAN perturbation theory, at 0 K", "program": "dft"}, "notes": ["Harmonic stretches of bonds to H lie several per cent above the real ones.", "Any group that turns in the real crystal, and would add to the static permittivity, is held here in one orientation.", "The indices and the reflectance, at normal incidence, hold well below the gap and above the vibrations, and the polarisability is by Clausius and Mossotti's relation. A single permittivity is a mean over directions, and the single index and the reflectance follow from the mean electronic permittivity. The principal indices are listed lowest first, and the birefringence is their spread.", "Tensors have x along a and y in the plane of a and b, and a Born tensor is that of the atom at its site's listed position, with a row for each direction of the field. An element's sites are numbered in the structure's order.", "The listed frequencies are harmonic, at Γ and transverse, with each degenerate set given once. Stability away from Γ wasn't calculated.", "The static permittivity is for a cell that keeps its shape, so it leaves out any part from a piezoelectric strain.", "The remaining notes are on the crystal's structure and ground state.", "The gap in r²SCAN is typically 20 to 30% too narrow, by our tests."], "structure": {"cell": {"a": 4.993, "c": 11.474}, "sites": [["Na", "2a", 0, 0, 0], ["Li", "2c", 0, 0.5, 0.25], ["Li", "4e", 0, 0, 0.2386], ["N", "8g", 0.2322, 0.2584, 0.3519], ["H", "8g", 0.0771, 0.6767, 0.6383], ["H", "8g", 0.0958, 0.2566, 0.4184]], "relaxed_in": "r²SCAN", "starting_structure": "a calculated one from the Materials Project"}, "values": {"static_permittivity": 5.44, "electronic_permittivity": 2.48, "ionic_permittivity": 2.97, "refractive_index": 1.57, "principal_refractive_indices": [1.569, 1.569, 1.582], "birefringence": 0.012, "reflectance_below_the_gap": 0.05, "electronic_polarisability_Å3_per_formula_unit": 11.3, "static_permittivity_tensor": [[5.67, 0, 0], [0, 5.67, 0], [0, 0, 4.99]], "electronic_permittivity_tensor": [[2.46, 0, 0], [0, 2.46, 0], [0, 0, 2.5]], "born_charges_e": [{"site": "Na", "mean": 0.95, "tensor": [[0.92, -0.02, 0], [0.02, 0.92, 0], [0, 0, 1.01]]}, {"site": "Li1", "mean": 0.92, "tensor": [[0.95, 0, 0], [0, 0.95, 0], [0, 0, 0.85]]}, {"site": "Li2", "mean": 0.89, "tensor": [[0.9, -0.04, 0], [-0.04, 0.94, 0], [0, 0, 0.84]]}, {"site": "N", "mean": -1.15, "tensor": [[-1.26, -0.16, -0.27], [-0.12, -1.06, -0.06], [-0.24, -0.07, -1.12]]}, {"site": "H1", "mean": 0.13, "tensor": [[-0.1, -0.08, -0.08], [-0.13, 0.27, 0.03], [-0.12, 0.01, 0.21]]}, {"site": "H2", "mean": 0.11, "tensor": [[0.08, 0, 0.21], [0.01, 0.22, 0.07], [0.23, 0.07, 0.03]]}], "infrared_active_frequencies_cm-1": [85, 166, 190, 242, 269, 287, 319, 323, 349, 381, 393, 472, 507, 555, 597, 669, 719, 1517, 1568, 3400, 3405, 3479, 3486], "permittivity_that_each_adds": [0.05, 0.19, 0.06, 0.3, 0.11, 0.25, 0.0, 0.01, 0.02, 1.44, 0.07, 0.35, 0.0, 0.06, 0.02, 0.02, 0.0, 0.01, 0.0, 0.0, 0.0, 0.0, 0.0], "other_optical_frequencies_cm-1": [220, 284, 338, 366, 422, 538, 689, 1588, 3404, 3488], "highest_polar_longitudinal_frequency_cm-1": 3486}, "ground_state": {"method": "r²SCAN", "program": "dft", "energy_above_hull_meV_per_atom": 0, "magnetic_order": "none"}, "notes_on_the_results": {"notes": ["Of the 2.97 that the ions add to the mean permittivity, 1.44 comes from the vibration at 381 cm⁻¹ (kinetic energy 52% Li, 29% N and 19% H), 0.35 from that at 472 cm⁻¹ (46% Li, 37% H and 16% N) and 0.30 from that at 242 cm⁻¹ (62% Na and 32% N). The lowest vibration that adds 0.1 or more is at 166 cm⁻¹ (54% Na, 17% N, 14% Li and 14% H), and adds 0.19. The polar vibrations' mean frequency, weighted by what each adds and taken over inverse squares, is 308 cm⁻¹. That leaves out those under 166 cm⁻¹, which together add only 0.05.", "The lowest optical vibration's kinetic energy is 43% H, 34% N and 13% Na, and the highest one's 93% H."], "on_the_method": {"known_error": "In our tests against measurements, in r²SCAN, electronic permittivities of main-group and closed-shell compounds were typically 4% too high (65 crystals), and static ones under 20 were 4% off (85, mostly measured at room temperature), but no tested crystal was molecular or hydrogen-bonded."}}, "run_times": {"this_property": ["r²SCAN DFPT Γ-point phonons, permittivity and Born charges with their ground state (16 atoms, 75 k-points, further k-points of its own for the field's response): 18 s on 16 vCPUs (AMD EPYC)."]}}